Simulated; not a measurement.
{"material": "amorphous Zr₆₆Sr₁₈Al₁₆ oxide", "nominal_atomic_percent": {"Al": 5.84, "O": 63.5, "Sr": 6.57, "Zr": 24.09}, "how_its_cells_were_made": "The learned potential PET-MAD-S 1.6 cooled 6 melts of about 101 atoms (starting temperature 3800 to 4300 K) at 83 to 95 K/ps, with its pressure corrected to DFT's, to 45% of their starting temperature, and then to 300 K in a few ps. VASP, in r²SCAN+rVV10 without spin, then relaxed each glass's atoms and volume at 0 K. Springs kept the hot anions from pairing. So fast a quench leaves more disorder than a real glass has, and the composition may really crystallise or unmix.", "cells": 6, "density": {"method": "The volume that VASP's r²SCAN+rVV10 gave after the learned potential's quench.", "known_error": "It was 4% from the measured density (root mean square) in 45 oxide glasses and dense films.", "g_per_cm3": 4.93}, "thermal_conductivity": {"method": "Calculated by the harmonic theory of Allen and Feldman, in r²SCAN+rVV10 without spin, by our plane-wave PAW DFT code. That relaxed each cell's atoms again at its volume, to 0.003 eV/Å, and found its force constants by perturbation theory, at 500 eV and Γ. They were interpolated to 4×4×4 wavevectors, with the long-ranged forces of the Born charges. A mode's diffusivity sums its couplings to the others by the heat flux, and we gave that sum's delta function a Gaussian's standard deviation of 1.1 to 1.2 meV, which is four spacings of the lower half of the modes. The modes have Bose–Einstein statistics, and the structure is frozen at every temperature. Anharmonicity, the long free paths of sound waves, any electrons' heat and a film's interfaces are left out.", "known_error": "It usually reads low, and it failed its check on films. For about 55 bulk oxide glasses at room temperature, it gave a median 0.8 of the measured value, and 0.65 to 1.1 for eight in ten. About a quarter of those were measured as diffusivities, which we multiplied by our own heat capacities. For 19 oxide and nitride films the median was 0.8 too, but that range was 0.5 to 1.6, and it predicted the changes between one laboratory's films no better than assuming none. In–Zn and In–Ga–Zn oxides read 0.45 to 0.75, and no oxide of Hf or Zr could be checked. Other temperatures are nearly unchecked, and the cold values can be much lower still, as Si₃N₄'s was at 100 K.", "numerical_tests": "In tests on three to fourteen oxide cells each, other k-points, a higher cutoff or HSE06 moved the value at 300 K by under 2%. Twice the atoms moved Al₂O₃'s by 2%, and SiO₂'s by −1 ± 8%. VASP's force constants, with our own sum, agreed within 3% in two cells.", "at_300_k_w_per_m_k": 0.902, "its_standard_error_over_the_cells": 0.006, "by_cell_at_300_k_w_per_m_k": {"1": 0.889, "2": 0.88, "3": 0.902, "4": 0.919, "5": 0.909, "6": 0.914}, "thermal_diffusivity_at_300_k_mm2_per_s": 0.382, "by_temperature_w_per_m_k": {"100 K": 0.441, "150 K": 0.62, "200 K": 0.748, "250 K": 0.838, "300 K": 0.902, "400 K": 0.981, "500 K": 1.02, "600 K": 1.05}}, "minimum_thermal_conductivity": {"method": "Cahill and Pohl's formula, for comparison, with the speeds of sound from Voigt's averages of VASP's r²SCAN+rVV10 elastic constants. For those a learned potential proposed how the ions follow a strain.", "known_error": "For about 75 oxides and nitrides, the value at 300 K was a median 1.0 times the measured one, and 0.7 to 1.6 for eight in ten. Such cells' Young's moduli average about a fifth under the measured ones, so the speeds are probably a tenth low.", "longitudinal_and_transverse_speeds_km_per_s": [5.7, 3.03], "at_300_k_w_per_m_k": 1.0, "at_high_temperature_w_per_m_k": 1.2}, "thermodynamics": {"method": "Our harmonic sums over the same r²SCAN+rVV10 modes of our DFT code, at constant volume.", "known_error": "They weren't checked against measurements. They leave out anharmonicity, expansion, the glass transition and the configurational entropy.", "heat_capacity_j_per_g_k": {"100 K": 0.191, "150 K": 0.295, "200 K": 0.376, "250 K": 0.436, "300 K": 0.479, "400 K": 0.534, "500 K": 0.565, "600 K": 0.584}, "vibrational_entropy_at_300_k_j_per_k_and_mole_of_atoms": 19.3, "zero_point_energy_mev_per_atom": 68.3}, "vibrations": {"method": "Our sums over the same harmonic r²SCAN+rVV10 modes and Allen–Feldman diffusivities of our DFT code, with the cells pooled. A participation ratio is 1 where all atoms share a mode's energy equally.", "known_error": "They weren't checked against measurements. In four cells of various glasses, VASP's wavenumbers agreed within about 5 cm⁻¹ (root mean square). So small a cell describes the lowest band poorly, and overstates a localised mode's participation ratio.", "columns": ["per cent of the modes", "their mean diffusivity in mm²/s", "per cent of the conductivity at 300 K", "their mean participation ratio at Γ", "per cent of the infrared intensity at Γ, by the Born charges of every cell"], "by_wavenumber_per_cm": {"0 to 50": [1.2, 1.118, 4.5, 0.12, 0.1], "50 to 100": [6.5, 0.569, 12.7, 0.23, 0.9], "100 to 150": [9.2, 0.491, 15.1, 0.29, 2.0], "150 to 200": [9.2, 0.431, 12.9, 0.38, 3.4], "200 to 250": [8.9, 0.377, 10.5, 0.42, 5.8], "250 to 300": [8.5, 0.337, 8.6, 0.43, 8.8], "300 to 350": [8.0, 0.326, 7.4, 0.41, 12.7], "350 to 400": [7.4, 0.316, 6.2, 0.38, 12.1], "400 to 450": [7.3, 0.308, 5.6, 0.36, 12.0], "450 to 500": [6.9, 0.288, 4.5, 0.34, 12.2], "500 to 550": [6.5, 0.285, 3.8, 0.33, 9.7], "550 to 600": [5.2, 0.278, 2.8, 0.3, 6.3], "600 to 650": [3.6, 0.277, 1.7, 0.29, 4.4], "650 to 700": [3.4, 0.281, 1.5, 0.26, 2.9], "700 to 750": [3.3, 0.257, 1.2, 0.22, 2.0], "750 to 800": [2.9, 0.186, 0.7, 0.16, 1.9], "800 to 850": [1.3, 0.173, 0.2, 0.07, 1.7], "850 to 900": [0.7, 0.071, 0.0, 0.05, 0.8], "900 to 950": [0.1, 0.034, 0.0, 0.02, 0.2], "950 to 1000": [0.1, 0.007, 0.0, 0.02, 0.1]}}, "dielectric_response": {"method": "Perturbation theory in r²SCAN+rVV10 by our DFT code, on a shifted 2×2×2 mesh, with the ions' part from the harmonic modes at Γ. One soft mode can dominate that part in a cell, so these are medians over every cell.", "known_error": "These weren't themselves checked against measurements. In 356 oxide cells both constants were a median 2% above those of a method in VASP, whose static constant erred by about 25% against measured oxides. That one was 1.6 to 1.8 times too high for five of nine films with much La or Zr, and only 0.4 to 0.6 of the four highest measured constants, those of Nb₂O₅, SrTa₂O₆, LaLuO₃ and a bismuth borate.", "electronic_dielectric_constant": 4.06, "static_dielectric_constant": 18.6, "mean_born_charges_e": {"Al": 2.95, "O": -2.4, "Sr": 2.62, "Zr": 4.9}}, "run_times": ["r²SCAN+rVV10 relaxation, perturbation theory with a field and Allen–Feldman sums in our DFT code, 6 runs (99 to 104 atoms): 537 to 626 s each on 16 vCPUs (AMD EPYC)."]}